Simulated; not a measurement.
{"formula": "Nb14MoRh", "space_group": "P4/mmm", "property": "relaxed structure and formation energy", "method": {"name": "r²SCAN", "program": "dft", "known_error": "On alloys and other crystals with few anions or none in our tests, it missed measured formation enthalpies by 0.05 eV per atom and volumes by 1.5% on average. Its competing phases and elements may have used any of our builds. Put on one zero, their energies agreed within 0.13 meV per atom in nine of ten, but about one magnetic run in fifty ended in another state."}, "notes": ["A learned potential took the relaxation's first steps, and DFT finished it. No distortion of lower symmetry was looked for, except any that an order of spins or orbitals brings, so the crystal may be unstable against one.", "The hull is built from a list of measured and predicted phases of these elements, in the same method. Most of those were relaxed by a learned potential and then loosely by DFT, which in a few left the potential's cell as it was.", "In our tests the cohesive energies of 22 transition metals missed by 0.4 eV per atom on average, and a compound carries its elements' errors in proportion.", "The states at the Fermi level are averaged over about 0.1 eV.", "A label such as Nb1 counts that element's sites, in the structure's order.", "The formation energy is relative to bcc Nb, bcc Mo and fcc Rh.", "Our list of phases has no other structure of this formula, so none was compared."], "values": {"formation_energy_eV_per_atom": -0.105, "energy_above_hull_meV_per_atom": 3, "cohesive_energy_eV_per_atom": 6.42, "band_gap_eV": 0.0, "states_at_fermi_level_per_eV_per_atom": 0.97, "unenhanced_sommerfeld_coefficient_mJ_per_K2_per_mol_of_atoms": 2.28, "density_g_per_cm3": 8.9, "volume_Å3_per_atom": 17.49, "magnetic_order": "none", "dimensions_of_bonding": 3, "is_polar": false, "nearest_neighbours_Å": {"Nb–Mo": 2.81, "Nb–Nb": 2.82, "Nb–Rh": 2.82}, "neighbours": {"Nb1": "12 Nb (8 at 2.84 and 4 at 3.26 Å) and 2 Mo at 3.28 Å", "Nb2": "12 Nb (8 at 2.85 and 4 at 3.26 Å) and 2 Rh at 3.28 Å", "Nb3": "10 Nb (8 at 2.82 and 2 at 3.28 Å), 2 Mo at 3.26 Å and 2 Rh at 3.26 Å", "Nb4": "14 Nb (8 at 2.85, 4 at 3.26 and 2 at 3.28 Å)", "Nb5": "1 Mo at 2.81 Å, 12 Nb (6 at 2.82 to 2.85 and 6 at 3.23 to 3.34 Å) and 1 Rh at 2.82 Å", "Mo": "14 Nb (8 at 2.81, 4 at 3.26 and 2 at 3.28 Å)", "Rh": "14 Nb (8 at 2.82, 4 at 3.26 and 2 at 3.28 Å)"}, "lowest_mixture_of_other_formulas": [{"formula": "Nb15Rh", "space_group": "Pm-3m", "share_of_atoms": 0.571, "formation_energy_eV_per_atom": -0.09, "structure_is_by_analogy": true}, {"formula": "Nb8Rh", "space_group": "I4/mmm", "share_of_atoms": 0.241, "formation_energy_eV_per_atom": -0.157, "structure_is_from": "OQMD"}, {"formula": "Nb2Mo", "space_group": "I4/mmm", "share_of_atoms": 0.188, "formation_energy_eV_per_atom": -0.1, "structure_is_from": "Alexandria"}], "energy_above_that_mixture_meV_per_atom": 3}, "structure": {"cell": {"a": 6.529, "c": 6.565}, "sites": [["Nb", "1a", 0, 0, 0], ["Nb", "1c", 0.5, 0.5, 0], ["Nb", "2e", 0, 0.5, 0.5], ["Nb", "2f", 0, 0.5, 0], ["Nb", "8r", 0.2491, 0.2491, 0.254], ["Mo", "1b", 0, 0, 0.5], ["Rh", "1d", 0.5, 0.5, 0.5]], "relaxed_in": "r²SCAN", "before_relaxation": {"source": "a calculated one from the Alexandria database", "space_group": "P4/mmm", "cell": {"a": 6.566, "c": 6.602}, "sites": [["Nb", "1a", 0, 0, 0], ["Nb", "1c", 0.5, 0.5, 0], ["Nb", "2e", 0, 0.5, 0.5], ["Nb", "2f", 0, 0.5, 0], ["Nb", "8r", 0.2489, 0.2489, 0.2532], ["Mo", "1b", 0, 0, 0.5], ["Rh", "1d", 0.5, 0.5, 0.5]]}}, "notes_on_the_results": {"notes": ["The relaxed crystal is itself among the listed phases, one from Alexandria.", "No lower state came from starting with parallel or opposed spins."]}, "run_times": {"relaxation_and_ground_state": ["The learned potential PET-MAD, first guess at the structure, which DFT may not use (16 atoms): 10 s on 4 vCPUs (AMD EPYC).", "r²SCAN single point, 22 runs (16 atoms): from 18 s (128 k-points, light settings) to 38 s (128 k-points, spin-polarised, light settings) on 4 vCPUs (AMD EPYC), summing to 9.5 min.", "r²SCAN single point, 2 runs (16 atoms): 16 s (128 k-points, spin-polarised, light settings) and 18 s (700 k-points) on 16 vCPUs (AMD EPYC).", "r²SCAN relaxation (16 atoms, 128 k-points, 5 steps): 18 s on 16 vCPUs (AMD EPYC).", "r²SCAN single point with band energies (16 atoms, 150 k-points, bands at 98 k-points): 17 s on 16 vCPUs (AMD EPYC).", "Together these used 57 vCPU-minutes."]}}